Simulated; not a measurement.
{"formula": "NaPH2", "space_group": "C2/c", "property": "refractive index and optical absorption", "method": {"name": "r²SCAN by independent particles, moved to HSE06's gap, without excitons, local fields, phonons or spin–orbit coupling", "program": "dft", "known_error": "In our tests on 54 crystals with direct gaps over 1.2 eV, it missed the refractive index measured below the gap by 3% on average, while Abbe numbers were about a quarter too high, and absorption near the edge was often only half the measured."}, "notes": ["The onsets share the error of HSE06's gap. In our tests on 150 semiconductors to which it gave 1 to 4 eV, HSE06 missed the measured gap by 0.3 eV on average, and was up to about 1 eV too narrow in ionic ones.", "Coordinates of k are in the reciprocal axes of the conventional cell.", "The remaining notes are on the crystal's structure and ground state.", "The gap in r²SCAN is typically 20 to 30% too narrow, by our tests."], "values": {"refractive_index_at_long_wavelengths": 1.96, "electronic_permittivity": 3.85, "refractive_index_at_589_nm": 2.06, "refractive_index_at_589_nm_by_polarisation": {"at 51° from c": 2.0, "along b": 2.0, "at 37° from a": 2.17}, "birefringence_at_long_wavelengths": 0.107, "birefringence_at_589_nm": 0.168, "abbe_number": 12, "onset_of_direct_absorption_at_1_per_μm_eV": 3.25, "onset_above_band_gap_eV": 0.16, "onset_of_direct_absorption_at_10_per_μm_eV": 3.5, "direct_absorption_at_589_nm_per_μm": 0, "efficiency_of_an_ideal_solar_cell_0.5_μm_thick_by_direct_absorption_percent": 2.4}, "structure": {"cell": {"a": 6.234, "b": 6.564, "c": 6.062, "beta": 104.61}, "sites": [["Na", "4e", 0, 0.2114, 0.25], ["P", "4e", 0, 0.7494, 0.25], ["H", "8f", 0.1415, 0.4006, 0.8823]], "relaxed_in": "r²SCAN", "starting_structure": "a calculated one from the Alexandria database"}, "ground_state": {"method": "r²SCAN", "program": "dft", "energy_above_hull_meV_per_atom": 0, "magnetic_order": "none"}, "notes_on_the_results": {"notes": ["Every transition is moved up by 0.45 eV, which makes the least direct gap 3.22 eV, as in HSE06. The band gap in HSE06 is 3.09 eV, and without phonons nothing is absorbed between the two.", "The transition across r²SCAN's least direct gap, at a point near k = (0.09, 0, 0.12), is allowed: its Kane energy 2|p|²/m is 1.32 eV, as a mean over polarisations.", "Some polarisation reaches 1 per μm at 3.22 eV, and at 3.93 eV all of them do, a spread of 0.71 eV. The first polarisation lies at 34° from c and the last at 52° from a, 86° apart.", "Up to 10 eV, the mean ε₂, smoothed by 0.1 eV, has peaks of 6.3 at 6.5 eV and 3.9 at 9.6 eV.", "Sunlight (AM1.5G) offers 1.4 mA/cm² above the band gap of 3.09 eV, of which a film 500 nm thick on a mirror, with no reflection at its front, absorbs 0.9 by direct transitions. With only the radiative loss of a perfect absorber with that gap, a film's efficiency would be 2.4%."]}, "run_times": {"this_property": ["HSE06 single point with band energies (8 atoms, 75 k-points, bands at 8 k-points): 7 s on 16 vCPUs (AMD EPYC).", "r²SCAN single point with independent-particle optics (8 atoms, 144 k-points, 42 bands, k·p interpolation between the k-points): 21 s on 4 vCPUs (AMD EPYC).", "r²SCAN single point with independent-particle optics (8 atoms, 144 k-points, 1 k-point for the optics, 14 empty bands): 4 s on 4 vCPUs (AMD EPYC).", "Together these used 3.5 vCPU-minutes."]}}